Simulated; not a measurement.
{"formula": "SmSI", "space_group": "R-3m", "property": "large polarons", "method": {"name": "r²SCAN+rVV10, by Fröhlich's model and Feynman's solution of it, from the band masses, the Born charges and the vibrations at Γ, with the response to a field in r²SCAN", "program": "our DFT code", "known_error": "In our tests on six simple semiconductors and halides, the electrons' coupling lay within 20% of the value that follows from measurements in five (listed by Devreese, arXiv:cond-mat/0004497) and was half of it in CuCl (whose measured phonon we took from memory), and holes, edges of d or f bands and compounds of Pb, Bi or Po weren't tested; none of those tests used our PAW files with 4f in the core."}, "notes": ["Spin–orbit coupling is left out. Where an edge is made of the levels of I, other than s levels, it can change that carrier's mass severalfold, and the other values change with the mass.", "With 4f held in the core, the band edges are those of the other electrons, and the real crystal may have a 4f level between them.", "Masses are in electron masses, at the polar phonons' energy from each band edge, and α is the Fröhlich coupling. The model leaves out short-range forces, which can trap a carrier whatever its α.", "Here k is in the reciprocal vectors of the cell that is given.", "The remaining notes are on the crystal's structure and ground state.", "Sm is calculated as trivalent, with its 4f electrons held in the core, so their moment and levels are left out. Its PAW file is pslibrary's, regenerated with an added f projector that was set by agreement with VASP.", "Sm's empty 4f level may really lie below the conduction band, and narrow the gap.", "The gap in r²SCAN+rVV10 is usually too narrow, unless a real 4f level lies inside it.", "With spin–orbit coupling a gap in r²SCAN+rVV10 is usually too narrow, so it needn't be nearer the real one than the gap without.", "The ground state's values with spin–orbit coupling are our DFT code's without it, plus the changes that VASP finds in r²SCAN, since our DFT code can't add it with our PAW files that hold 4f electrons in the core."], "caution": "The crystal's structure or ground state is in some doubt; see the notes after the results.", "values": {"electron_frohlich_coupling": 3.06, "electron_polaron_binding_meV": 78, "electron_polaron_mass_m_e": 3.9, "hole_frohlich_coupling": 2.04, "hole_polaron_binding_meV": 51, "hole_polaron_mass_m_e": 1.2, "mean_longitudinal_polar_phonon_meV": 24}, "structure": {"cell": {"a": 4.552, "c": 32.735}, "sites": [["Sm", "6c", 0, 0, 0.1119], ["S", "6c", 0, 0, 0.1982], ["I", "6c", 0, 0, 0.3842]], "relaxed_in": "r²SCAN+rVV10", "starting_structure": "a measured one from the Crystallography Open Database"}, "ground_state": {"method": "r²SCAN+rVV10", "program": "our DFT code", "energy_above_hull_meV_per_atom": 0, "magnetic_order_without_4f_moments": "none"}, "notes_on_the_results": {"notes": ["ε∞ is 4.90 and ε₀ is 9.04, and 1/ε∞ − 1/ε₀, as a mean over directions, is 0.0906. The longitudinal polar modes that screen most lie between 11 and 39 meV. One mean stands for them only roughly.", "Electrons, at a point near k = (0.33, 0.33, 0): the conductivity mass is 1.4, and α uses ⟨√m⟩² = 2.1. Summed over the polar modes, α is 3.06, and with a mean phonon of 25 meV the length √(ħ/2mω) is 8.5 Å. The polaron is bound by 78.4 meV, and its mass is 3.9. With the band's anisotropy, the coupling adds to the polaron's mass, to first order, as α = 4.31 would in a round band. By direction and band, the masses run from about 0.88 to 34 or more, so one mass stands for them only roughly.", "Holes, at Γ: the conductivity mass is 0.78, and α uses ⟨√m⟩² = 0.81. Summed over the polar modes, α is 2.04, and with a mean phonon of 25 meV the length √(ħ/2mω) is 13.8 Å. The polaron is bound by 51.4 meV, and its mass is 1.2.", "Each band within 0.12 eV of an edge is calculated out to 0.4 Å⁻¹ from it, and interpolated smoothly between the calculated directions. The conductivity mass is from the carriers' mean squared speed in those bands, by Boltzmann's weights. Their kT is set to two fifths of the phonons' energy, so that a parabolic band's current would be carried at that energy.", "For the coupling and the range of masses, a band is taken as a parabola in each direction, which understates α and the polaron's mass where it flattens further out. Where it doesn't reach the phonons' energy, the parabola is fitted where it comes nearest to that, and is rough. In the coupling, a split-off band counts by its Boltzmann factor at 300 K, or is left out if it's over 0.04 eV away and flat in some direction. A polaron's mass is the conductivity mass times the factor that Feynman's whole solution gives for the ellipsoid that best fits its band.", "The remaining notes are on the crystal's structure and ground state.", "The ground state's band edges weren't searched for again with spin–orbit coupling, so its gap with that may be too wide."]}, "run_times": {"this_property": ["Our DFT code, r²SCAN+rVV10 finite-difference Γ-point phonons with their ground state (6 atoms, 50 k-points): 91 s on 16 vCPUs (AMD EPYC).", "Our DFT code, r²SCAN DFPT permittivity and Born charges with their ground state (6 atoms, 50 k-points, 72-point k-mesh for the field's response in a reduced basis, 560-point k-mesh for the sum of the electric susceptibility): 2.6 min on 4 vCPUs (AMD EPYC).", "Our DFT code, r²SCAN+rVV10 single point with band energies (6 atoms, 50 k-points, bands at 197 k-points): 7 s on 16 vCPUs (AMD EPYC).", "Our DFT code, r²SCAN+rVV10 single point with band energies, 3 runs (6 atoms, 50 k-points): from 6 s (bands at 1 k-point) to 10 s (bands at 56 k-points) on 4 vCPUs (AMD EPYC), summing to 22 s.", "Our DFT code, r²SCAN+rVV10 single point with band energies (6 atoms, 50 k-points, bands at 197 k-points): 19 s on 16 vCPUs (Intel Xeon).", "Together these used 43 vCPU-minutes."]}}